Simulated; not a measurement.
{"formula": "S2O6I2F2", "space_group": "P2_12_12_1", "property": "orbital make-up of the electronic states", "method": {"name": "r²SCAN+rVV10, with Löwdin's projections of the states", "program": "our DFT code", "known_error": "In our tests on 61 crystals, our DFT code and VASP agreed within 0.05 eV on a centre and 1 point on a share nine times in ten, but another choice of orbitals often changes a share by 10 to 60% of itself, and typically moves a centre by 0.1 eV, or by 0.3 for an early metal's d and 0.7 for a metal's p."}, "notes": ["Our DFT code projects the states on free atoms' orbitals, made orthogonal by Löwdin's method, and our own script averages over energy, so counts and shares are approximate.", "A shell's centre is the mean energy of the middle 80% of its filled states, over all its element's atoms, and its marks are the means around their 10% and 90% points. Its count includes its share of the bonds, so a formally empty shell has one too.", "What a shell has below the lowest energy that is counted, as in the 2s bands of N, O and F, is left out, so its count can be short.", "Energies are from the valence-band top, and states are counted down to −12 eV. A shell may have gaps between its marks, so its centre is a mean and needn't be a level. Weight in a distant band can pull a mark far out, and the centre too.", "The shares of the highest filled and the lowest empty state are means over any states that are degenerate with them. Those within 0.3 eV can differ, since a flatter band nearby can outweigh that state.", "The rest of the states lies in shells that aren't named, such as most elements' outer s, or in no orbital, as between the atoms.", "These states are calculated without spin–orbit coupling, which would split I 5p.", "The remaining notes are on the crystal's structure and ground state.", "The gap in r²SCAN+rVV10 is typically 20 to 30% too narrow, by our tests.", "With spin–orbit coupling a gap in r²SCAN+rVV10 is usually too narrow, so it needn't be nearer the real one than the gap without."], "caution": "The crystal's structure or ground state is in some doubt; see the notes after the results.", "structure": {"cell": {"a": 5.308, "b": 11.76, "c": 13.518}, "sites": [["S", "4a", 0.0588, 0.1752, 0.1587], ["S", "4a", 0.1719, 0.6014, 0.9922], ["I", "4a", 0.0646, 0.0413, 0.8375], ["I", "4a", 0.2101, 0.1826, 0.6923], ["O", "4a", 0.0422, 0.2766, 0.2309], ["O", "4a", 0.0077, 0.6635, 0.0565], ["O", "4a", 0.0918, 0.5814, 0.3114], ["O", "4a", 0.0658, 0.408, 0.5205], ["O", "4a", 0.1547, 0.6332, 0.8863], ["O", "4a", 0.1837, 0.8378, 0.6328], ["F", "4a", 0.071, 0.4768, 0.9938], ["F", "4a", 0.0759, 0.7272, 0.434]], "relaxed_in": "r²SCAN+rVV10", "starting_structure": "a calculated one from the Materials Project"}, "values": {"filled_shells": {"S 3p": {"electrons_per_atom": 1.3, "centre_eV": -7.0, "lower_mark_eV": -9.6, "upper_mark_eV": -3.5}, "I 5p": {"electrons_per_atom": 4.3, "centre_eV": -1.88, "lower_mark_eV": -6.1, "upper_mark_eV": -0.1}, "O 2p": {"electrons_per_atom": 4.8, "centre_eV": -3.68, "lower_mark_eV": -7.5, "upper_mark_eV": -1.5}, "F 2p": {"electrons_per_atom": 5.4, "centre_eV": -5.76, "lower_mark_eV": -9.7, "upper_mark_eV": -3.2}}, "shares_within_0.3_eV_of_the_valence_band_top_percent": {"I 5p": 94, "O 2p": 5, "the rest": 1}, "shares_within_0.3_eV_of_the_conduction_band_bottom_percent": {"I 5p": 81, "O 2p": 9, "S 3p": 1, "the rest": 9}, "shares_of_the_highest_filled_state_percent": {"I 5p": 95, "O 2p": 4, "the rest": 1}, "shares_of_the_lowest_empty_state_percent": {"I 5p": 81, "O 2p": 8, "S 3p": 1, "the rest": 9}}, "ground_state": {"method": "r²SCAN+rVV10", "program": "our DFT code", "energy_above_hull_meV_per_atom": 0, "magnetic_order": "none"}, "notes_on_the_results": {"notes": ["The remaining notes are on the crystal's structure and ground state.", "The ground state's band edges weren't searched for again with spin–orbit coupling, so its gap with that may be too wide."]}, "run_times": {"this_property": ["Our DFT code, r²SCAN+rVV10 single point with density of states (48 atoms, 45 k-points, 220-point k-mesh for the density of states): 4.2 min on 16 vCPUs (AMD EPYC)."]}}